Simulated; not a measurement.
{"formula": "Cd4SeS3", "space_group": "R3m", "property": "Seebeck coefficient against doping and temperature", "of": {"carriers": "holes"}, "method": {"name": "Boltzmann equation at a constant relaxation time, on r²SCAN's bands with spin–orbit coupling and without rVV10", "program": "The DFT code and BoltzTraP2 26.3.1", "known_error": "In our only tests with gaps over 1 eV in r²SCAN, on three oxides and TiCoSb, whose gaps reach 2.2 eV, it fell short of all 14 measured coefficients, typically by a third. Our checks add no k-points between the lines that a note describes, so a value can occasionally be off by several times what they show, above all where many bands cross near an edge, as in a supercell."}, "notes": ["Each mass is that of one parabolic band with as many holes and the same conductivity or Seebeck coefficient.", "While one sign of carrier conducts, the coefficient depends on how the relaxation time changes with energy, and not on its length. The second set of values has scattering in proportion to the density of states, which in doped crystals missed measurements by more, nearly always falling short, and sometimes had the wrong sign.", "Doping only moves the Fermi level in the static crystal's bands, which is crude at 10²¹ per cm³. Phonon drag and polarons are left out, and whether the crystal can be so doped or so heated isn't calculated.", "The remaining notes are on the crystal's structure and ground state.", "The gap in r²SCAN+rVV10 is typically 20 to 30% too narrow, by our tests."], "caution": "Some of these results are doubtful; see the notes after them.", "values": {"net_doping_per_cm3": [1e+18, 1e+19, 1e+20, 1e+21], "seebeck_coefficient_microvolt_per_K": {"300 K": [452, 256, 86, 36], "600 K": [547, 351, 173, 73], "900 K": [613, 424, 239, 108]}, "seebeck_coefficient_with_scattering_by_density_of_states_microvolt_per_K": {"300 K": [419, 222, 46, 18], "600 K": [495, 297, 112, 34], "900 K": [459, 352, 166, 50]}, "seebeck_coefficient_by_axis_microvolt_per_K": {"a": {"300 K": [452, 256, 86, 33], "600 K": [546, 350, 171, 67], "900 K": [612, 420, 234, 99]}, "c": {"300 K": [442, 262, 193, 142], "600 K": [743, 550, 377, 222], "900 K": [696, 676, 478, 245]}}, "conductivity_over_relaxation_time_1e18_per_ohm_m_s": {"300 K": [0.041, 0.39, 2.9, 19], "600 K": [0.029, 0.28, 2.5, 18], "900 K": [0.024, 0.24, 2.2, 18]}, "conductivity_over_relaxation_time_by_axis_1e18_per_ohm_m_s": {"a": {"300 K": [0.061, 0.59, 4.3, 28], "600 K": [0.043, 0.43, 3.7, 26], "900 K": [0.036, 0.35, 3.3, 25]}, "c": {"300 K": [0.00028, 0.0025, 0.022, 1.2], "600 K": [0.0004, 0.004, 0.049, 2.3], "900 K": [0.0011, 0.01, 0.12, 3.4]}}, "undoped_seebeck_coefficient_microvolt_per_K": {"600 K": -692, "900 K": -492}, "undoped_seebeck_coefficient_with_scattering_by_density_of_states_microvolt_per_K": {"600 K": -936, "900 K": -631}, "undoped_seebeck_coefficient_by_axis_microvolt_per_K": {"a": {"600 K": -566, "900 K": -408}, "c": {"600 K": -1012, "900 K": -697}}, "undoped_conductivity_over_relaxation_time_1e18_per_ohm_m_s": {"600 K": 7.4e-05, "900 K": 0.0047}, "undoped_conductivity_over_relaxation_time_by_axis_1e18_per_ohm_m_s": {"a": {"600 K": 7.9e-05, "900 K": 0.005}, "c": {"600 K": 6.3e-05, "900 K": 0.0041}}, "undoped_carriers_of_each_sign_per_cm3": {"600 K": 370000000000000.0, "900 K": 2.6e+16}, "fermi_level_below_the_valence_band_top_eV": {"300 K": [-0.08, -0.02, 0.07, 0.32], "600 K": [-0.22, -0.1, 0.04, 0.31], "900 K": [-0.38, -0.2, -0.01, 0.29]}, "conductivity_mass_in_electron_masses": {"300 K": [0.69, 0.72, 0.98, 1.5], "600 K": [0.97, 0.99, 1.1, 1.5], "900 K": [1.2, 1.2, 1.3, 1.6]}, "seebeck_mass_in_electron_masses": {"300 K": [0.73, 0.71, 0.65, 1.2], "600 K": [0.76, 0.76, 0.81, 1.3], "900 K": [0.89, 0.9, 0.96, 1.3]}, "highest_power_factor_over_relaxation_time_1e10_W_per_m_K2_s": {"300 K": 3.3, "600 K": 10, "900 K": 21}, "doping_at_that_power_factor_per_cm3": {"300 K": 6e+20, "600 K": 7e+20, "900 K": 1e+21}, "seebeck_coefficient_at_that_power_factor_microvolt_per_K": {"300 K": 53, "600 K": 87, "900 K": 108}, "with_a_coefficient_of_at_least_100_microvolt_per_K": {"highest_power_factor_over_relaxation_time_1e10_W_per_m_K2_s": {"300 K": 3.0, "600 K": 9.8}, "doping_at_that_power_factor_per_cm3": {"300 K": 3e+19, "600 K": 5e+20}, "seebeck_coefficient_at_that_power_factor_microvolt_per_K": {"300 K": 174, "600 K": 100}}, "gap_of_these_bands_eV": 1.11}, "structure": {"cell": {"a": 4.179, "c": 40.993}, "sites": [["Cd", "3a", 0, 0, 0], ["Cd", "3a", 0, 0, 0.2447], ["Cd", "3a", 0, 0, 0.4964], ["Cd", "3a", 0, 0, 0.7481], ["Se", "3a", 0, 0, 0.3091], ["S", "3a", 0, 0, 0.0617], ["S", "3a", 0, 0, 0.5582], ["S", "3a", 0, 0, 0.8099]], "relaxed_in": "r²SCAN+rVV10", "starting_structure": "a calculated one from the Alexandria database"}, "ground_state": {"method": "r²SCAN+rVV10", "program": "dft", "energy_above_hull_meV_per_atom": 7, "magnetic_order": "none"}, "notes_on_the_results": {"notes": ["The bands have a gap of 1.11 eV, against a gap of 1.21 eV without spin–orbit coupling.", "The sums count the calculated bands' states within 1.2 eV of the band edges, with BoltzTraP2's limit on the Fermi function's argument (fd._FD_XMAX) set to 60. For the second set, our script finds the mean squared velocity at each energy in bins of 0.005 meV, on up to eight randomly shifted k-meshes.", "BoltzTraP2 interpolated the bands from 444 k-points that symmetry leaves distinct, and misses further points near the edges by about 1 meV. The crystal's lattice planes lie up to 13.7 Å apart, so each k-point near a band edge was put on a line of 16 across the zone, at right angles to those planes. As a check, the sums were repeated with lines of half as many, and with a Fourier series that is smoother from one line to the next, each time with other random shifts. That changes the given tables of Seebeck coefficients and conductivities by 2% or less, with a coefficient's size taken as at least 86 μV/K and at most 500.", "At 900 K and light doping, the undoped crystal's own electrons and holes shrink the second set's values. Those values then hang on the gap.", "The undoped values hang on the gap, and the coefficient above all on the assumption that electrons and holes have the same relaxation time. At 600 and 900 K they hold only for a perfect crystal, since a real one's defects can outnumber so few carriers. At 300 K so few carriers cross the gap that they aren't given.", "The values without an axis are for grains of all orientations side by side. It can conduct under 5% as well along c as it does at best, so the coefficient there is of little use, and a few carriers of the other sign can set it.", "The highest power factor is sought among the dopings of 10¹⁷ to 10²¹ per cm³ that give the coefficient the carriers' own sign, and leave the Fermi level within 0.5 eV of the gap. At 900 K it is still rising at one of those limits. At 300 and 600 K its coefficient is under 100 μV/K in size, so the carriers' own conduction of heat would leave a poor thermoelectric.", "The remaining notes are on the crystal's structure and ground state.", "Another structure of this formula, one from Alexandria in space group Pmn2_1, lies 5 meV per atom below the crystal."]}, "run_times": {"this_property": ["r²SCAN single point, 2 runs (8 atoms): 6 s (64 k-points) and 13 s (196 k-points) on 4 vCPUs (AMD EPYC).", "r²SCAN single point with band energies, 2 runs (8 atoms, 64 k-points): 8 s (bands at 7 k-points) and 15 s (bands at 41 k-points) on 4 vCPUs (AMD EPYC).", "r²SCAN+SOC single point with band energies, 3 runs (8 atoms, 64 k-points): from 14 s (bands at 24 k-points) to 23 s (bands at 27 k-points) on 16 vCPUs (AMD EPYC), summing to 55 s.", "r²SCAN+SOC single point with band energies, 3 runs (8 atoms, 64 k-points): from 19 s (bands at 3 k-points) to 4.2 min (bands at 189 k-points) on 4 vCPUs, summing to 8.6 min.", "BoltzTraP2, band interpolation and Boltzmann transport, 3 runs (8 atoms, 22 bands): from 18 s (232 irreducible k-points) to 21 s (444 irreducible k-points) on 4 vCPUs (AMD EPYC), summing to 59 s.", "Together these used 56 vCPU-minutes."]}}